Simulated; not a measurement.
{"formula": "NiCrTe4", "space_group": "C2/m", "property": "magnetic ground state among collinear orders", "method": {"name": "r²SCAN+rVV10", "program": "dft", "known_error": "On metals of V to Ni other than oxides and halides in our tests, it told rightly whether a magnet has a net moment or is an antiferromagnet in 82 of 96, made strong magnets' net moments 14% too large on average, and gave moments to 13 of 22 that have no magnetic order. Its competing phases and elements may have used any of our builds. Put on one zero, their energies agreed within 0.13 meV per atom in nine of ten, but about one magnetic run in fifty ended in another state."}, "notes": ["The moments are spins alone, and a site's is that within a sphere whose radius is about 0.4 of its atom's shortest bond.", "A label such as Te1 counts that element's sites, in the structure's order.", "The values with spin–orbit coupling rest on a further run, with no atom moved and the spins started along c. All the others leave it out.", "Plain r²SCAN's moments in the antiferromagnetic metals that we tested were about right where the measured ones are large, but 1 to 2 μB too high where those are about 2 μB or less. Plain r²SCAN also gives moments, small or large, to many metals that have no magnetic order."], "caution": "Some of these results are doubtful; see the notes after them.", "structure": {"cell": {"a": 13.223, "b": 3.857, "c": 6.712, "beta": 119.64}, "sites": [["Ni", "2a", 0, 0, 0], ["Cr", "2d", 0, 0.5, 0.5], ["Te", "4i", 0.1248, 0, 0.7967], ["Te", "4i", 0.381, 0, 0.7281]], "relaxed_in": "r²SCAN+rVV10", "starting_structure": "a calculated one, made by putting other elements into a structure from the Materials Project or the Crystallography Open Database and relaxing it with the learned potential PET-OMat"}, "values": {"magnetic_order": "antiferromagnetic", "kind_of_order_is_decided_in_this_method": true, "net_moment_μB_per_formula_unit": 0.0, "site_moments_μB": {"Cr": [2.94, -2.94], "Te1": [0.12, -0.12], "Te2": [0.05, -0.05]}, "with_spin_orbit": {"sizes_of_spin_moments_μB": {"Cr": 2.94}}, "without_it_on_the_same_k_points": {"sizes_of_spin_moments_μB": {"Cr": 2.94}}, "list_of_orders": [{"order": "the ground state's order (spins opposed in none of the Cr–Cr pairs at 3.85 Å and all at 6.78 Å)", "energy_meV_per_magnetic_atom": -32}, {"order": "spins opposed in none of the Cr–Cr pairs at 3.85 Å and 1/3 at 6.78 Å", "energy_meV_per_magnetic_atom": -22}, {"order": "spins opposed in none of the Cr–Cr pairs at 3.85 Å and 2/3 at 6.78 Å", "energy_meV_per_magnetic_atom": -13.9}, {"order": "parallel spins", "energy_meV_per_magnetic_atom": 0}, {"order": "spins opposed in all of the Cr–Cr pairs at 3.85 Å and 1/3 at 6.78 Å", "energy_meV_per_magnetic_atom": 19.8}]}, "ground_state": {"method": "r²SCAN+rVV10", "program": "dft", "energy_above_hull_meV_per_atom": 37}, "notes_on_the_results": {"notes": ["By their coarse meshes of k-points, the list's energies can be several meV off.", "Spins are parallel out to 3.86 Å, and opposed in all of the Cr–Cr pairs at 6.71 Å and in all at 6.89 Å.", "This is the lowest state found from seven collinear starts. The list's distances and energies, per Cr, are from rougher runs with fewer k-points, on the structure relaxed from parallel spins. With the two compared states relaxed and with the full k-points, this state lies 31 meV per Cr below parallel spins. The list leaves out further states, from +35 up."]}}